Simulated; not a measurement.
{"formula": "Cu4Mg2V6O21", "space_group": "P1", "property": "relaxed structure and formation energy", "method": {"name": "r²SCAN+U (U = 3 eV on Cu and 1 eV on V)", "program": "dft", "known_error": "On oxides, oxysalts and halides of mono- and divalent Cu in our tests, each left out of the fit of its elements' energies, it missed measured formation enthalpies by 0.02 eV per atom on average. Its competing phases and elements may have used any of our builds. Put on one zero, their energies agreed within 0.13 meV per atom in nine of ten, but about one magnetic run in fifty ended in another state."}, "notes": ["The hull is built from a list of measured and predicted phases of these elements, in the same method. Most of those were relaxed by a learned potential and then loosely by DFT, which in a few left the potential's cell as it was.", "The energies of the metals with a U, and of O₂, F₂ and Cl₂, each have a shift that is fitted to measured formation enthalpies.", "A label such as Cu1 counts that element's sites, in the structure's order.", "The formation energy is relative to Cu's fitted energy, hcp Mg, V's fitted energy and O₂'s fitted energy.", "Our list of phases has no other structure of this formula, so none was compared.", "The relaxed crystal is itself among the listed phases, one from the Materials Project.", "In our tests on ten oxides and oxychlorides of divalent Cu, the gap in r²SCAN with a U missed measured ones by 0.4 eV on average, and was from 1.0 too narrow to 0.4 too wide.", "r²SCAN+U can choose the wrong magnetic order, or give one to a crystal that really has none."], "caution": "Some of these results are doubtful; see the notes after them.", "structure": {"cell": {"a": 5.546, "b": 5.588, "c": 28.636, "alpha": 94.15, "beta": 93.77, "gamma": 93.21}, "sites": [["Cu", "1a", 0, 0, 0], ["Cu", "1a", 0.0132, 0.3188, 0.8331], ["Cu", "1a", 0.1196, 0.4248, 0.343], ["Cu", "1a", 0.328, 0.3334, 0.6668], ["Cu", "1a", 0.3417, 0.6527, 0.4996], ["Cu", "1a", 0.4641, 0.7555, 0.0095], ["Cu", "1a", 0.6844, 0.9849, 0.1665], ["Cu", "1a", 0.7921, 0.0889, 0.6762], ["Mg", "1a", 0.1241, 0.1358, 0.5123], ["Mg", "1a", 0.4674, 0.4671, 0.1782], ["Mg", "1a", 0.6358, 0.6439, 0.3306], ["Mg", "1a", 0.7962, 0.8008, 0.8453], ["V", "1a", 0.0385, 0.6378, 0.7422], ["V", "1a", 0.0871, 0.7816, 0.601], ["V", "1a", 0.1354, 0.7378, 0.1003], ["V", "1a", 0.3187, 0.0172, 0.9077], ["V", "1a", 0.3624, 0.9749, 0.4089], ["V", "1a", 0.4303, 0.1183, 0.2684], ["V", "1a", 0.4631, 0.0702, 0.767], ["V", "1a", 0.6467, 0.3502, 0.5744], ["V", "1a", 0.7106, 0.3044, 0.0755], ["V", "1a", 0.7578, 0.4481, 0.9343], ["V", "1a", 0.7904, 0.4013, 0.4329], ["V", "1a", 0.9897, 0.678, 0.2407], ["O", "1a", 0.0362, 0.396, 0.4701], ["O", "1a", 0.0551, 0.0326, 0.6364], ["O", "1a", 0.0613, 0.043, 0.872], ["O", "1a", 0.0592, 0.3882, 0.7056], ["O", "1a", 0.1437, 0.9636, 0.2545], ["O", "1a", 0.1673, 0.5027, 0.2118], ["O", "1a", 0.1998, 0.1734, 0.3827], ["O", "1a", 0.2002, 0.8504, 0.0469], ["O", "1a", 0.217, 0.8542, 0.5504], ["O", "1a", 0.2439, 0.913, 0.4618], ["O", "1a", 0.2536, 0.5926, 0.6289], ["O", "1a", 0.2597, 0.9019, 0.9608], ["O", "1a", 0.2659, 0.2352, 0.7934], ["O", "1a", 0.335, 0.7706, 0.756], ["O", "1a", 0.386, 0.729, 0.136], ["O", "1a", 0.3695, 0.7281, 0.3719], ["O", "1a", 0.3897, 0.3778, 0.5387], ["O", "1a", 0.3956, 0.3753, 0.3035], ["O", "1a", 0.4647, 0.3057, 0.919], ["O", "1a", 0.4982, 0.8404, 0.8799], ["O", "1a", 0.5282, 0.1831, 0.7136], ["O", "1a", 0.5452, 0.4979, 0.0486], ["O", "1a", 0.5548, 0.1858, 0.2171], ["O", "1a", 0.5863, 0.2421, 0.128], ["O", "1a", 0.5874, 0.2354, 0.6275], ["O", "1a", 0.6067, 0.9424, 0.2969], ["O", "1a", 0.5874, 0.5622, 0.4586], ["O", "1a", 0.6641, 0.101, 0.4207], ["O", "1a", 0.7124, 0.0621, 0.8031], ["O", "1a", 0.7271, 0.6991, 0.9698], ["O", "1a", 0.7313, 0.7109, 0.2054], ["O", "1a", 0.7317, 0.0545, 0.0391], ["O", "1a", 0.7946, 0.6378, 0.5856], ["O", "1a", 0.825, 0.1718, 0.5466], ["O", "1a", 0.8558, 0.5202, 0.3801], ["O", "1a", 0.8739, 0.8323, 0.7154], ["O", "1a", 0.8874, 0.5204, 0.8836], ["O", "1a", 0.9136, 0.5758, 0.7946], ["O", "1a", 0.9239, 0.2582, 0.9621], ["O", "1a", 0.9208, 0.554, 0.2915], ["O", "1a", 0.9399, 0.9035, 0.1271], ["O", "1a", 1.0065, 0.4384, 0.0893]], "relaxed_in": "r²SCAN+U (U = 3 eV on Cu and 1 eV on V)", "before_relaxation": {"source": "a calculated one from the Materials Project", "space_group": "P1", "cell": {"a": 5.648, "b": 5.681, "c": 29.061, "alpha": 93.94, "beta": 93.56, "gamma": 92.62}, "sites": [["Cu", "1a", 0, 0, 0], ["Cu", "1a", 0.0163, 0.3104, 0.8329], ["Cu", "1a", 0.128, 0.4195, 0.3429], ["Cu", "1a", 0.3307, 0.3353, 0.6668], ["Cu", "1a", 0.3499, 0.6435, 0.4997], ["Cu", "1a", 0.4605, 0.747, 0.0089], ["Cu", "1a", 0.6827, 0.9758, 0.1661], ["Cu", "1a", 0.7958, 0.0785, 0.6755], ["Mg", "1a", 0.1311, 0.1261, 0.5121], ["Mg", "1a", 0.4661, 0.4597, 0.1778], ["Mg", "1a", 0.6432, 0.6371, 0.3306], ["Mg", "1a", 0.7978, 0.7931, 0.8449], ["V", "1a", 0.0394, 0.6341, 0.7415], ["V", "1a", 0.0853, 0.7746, 0.6008], ["V", "1a", 0.1314, 0.7345, 0.0998], ["V", "1a", 0.3179, 0.016, 0.9081], ["V", "1a", 0.368, 0.9696, 0.4086], ["V", "1a", 0.4209, 0.1131, 0.2676], ["V", "1a", 0.4649, 0.068, 0.7663], ["V", "1a", 0.6508, 0.349, 0.5751], ["V", "1a", 0.7057, 0.3002, 0.0747], ["V", "1a", 0.7527, 0.4416, 0.9341], ["V", "1a", 0.8, 0.3995, 0.4335], ["V", "1a", 0.9885, 0.6822, 0.241], ["O", "1a", 0.0483, 0.3807, 0.4693], ["O", "1a", 0.0575, 0.0274, 0.6365], ["O", "1a", 0.0618, 0.0343, 0.871], ["O", "1a", 0.0669, 0.3839, 0.7049], ["O", "1a", 0.1273, 0.9744, 0.2543], ["O", "1a", 0.1771, 0.5113, 0.2136], ["O", "1a", 0.1993, 0.1621, 0.3807], ["O", "1a", 0.1993, 0.8505, 0.0462], ["O", "1a", 0.2115, 0.84, 0.5488], ["O", "1a", 0.2486, 0.9017, 0.4616], ["O", "1a", 0.2565, 0.5822, 0.6279], ["O", "1a", 0.2575, 0.8971, 0.9615], ["O", "1a", 0.2712, 0.2372, 0.7941], ["O", "1a", 0.3317, 0.7721, 0.755], ["O", "1a", 0.3818, 0.7163, 0.1352], ["O", "1a", 0.3862, 0.7198, 0.3729], ["O", "1a", 0.3953, 0.3675, 0.538], ["O", "1a", 0.4031, 0.3719, 0.3039], ["O", "1a", 0.4569, 0.3058, 0.9206], ["O", "1a", 0.5072, 0.8442, 0.8812], ["O", "1a", 0.5311, 0.1815, 0.7121], ["O", "1a", 0.535, 0.494, 0.0477], ["O", "1a", 0.5435, 0.1728, 0.2152], ["O", "1a", 0.5828, 0.2325, 0.1276], ["O", "1a", 0.5916, 0.2329, 0.629], ["O", "1a", 0.5917, 0.9255, 0.2947], ["O", "1a", 0.6054, 0.5682, 0.4612], ["O", "1a", 0.6647, 0.104, 0.4209], ["O", "1a", 0.7144, 0.0491, 0.8019], ["O", "1a", 0.7238, 0.6941, 0.9699], ["O", "1a", 0.7294, 0.7001, 0.2045], ["O", "1a", 0.7338, 0.0504, 0.0382], ["O", "1a", 0.7899, 0.6388, 0.5872], ["O", "1a", 0.84, 0.1767, 0.5483], ["O", "1a", 0.8682, 0.5195, 0.3803], ["O", "1a", 0.868, 0.8271, 0.7146], ["O", "1a", 0.8776, 0.5073, 0.882], ["O", "1a", 0.916, 0.5666, 0.7943], ["O", "1a", 0.9223, 0.2487, 0.9614], ["O", "1a", 0.9302, 0.5587, 0.293], ["O", "1a", 0.9381, 0.9038, 0.1277], ["O", "1a", 0.9981, 0.4384, 0.0883]]}}, "values": {"formation_energy_eV_per_atom": -2.086, "energy_above_hull_meV_per_atom": 5, "band_gap_eV": 1.94, "density_g_per_cm3": 3.56, "volume_Å3_per_atom": 13.36, "magnetic_order": "ferrimagnetic", "kind_of_order_is_decided_in_this_method": false, "net_moment_μB_per_formula_unit": 2.0, "dimensions_of_bonding": 3, "is_polar": true, "nearest_neighbours_Å": {"V–O": 1.64, "Cu–O": 1.92, "Mg–O": 1.99}, "neighbours": {"Cu1, Cu4, Cu5, Cu6, Cu7 and Cu8": "5 O (4 at 1.92 to 1.99 and 1 at 2.22 to 2.28 Å)", "Cu2 and Cu3": "5 O at 1.92 to 2.22 Å", "Mg1, Mg2, Mg3 and Mg4": "5 O at 1.99 to 2.06 Å", "V1, V2, V3, V4, V5, V6, V7, V8, V9, V10, V11 and V12": "4 O at 1.64 to 1.78 Å [VO₄ tetrahedron]", "O1, O15, O16 and O29": "1 V at 1.67 to 1.68 Å, 1 Mg at 2.01 to 2.02 Å and 1 Cu at 2.21 to 2.24 Å", "O2, O4, O30 and O32": "1 V at 1.69 to 1.70 Å and 2 Cu (1 at 1.93 to 1.94 and 1 at 2.25 to 2.28 Å)", "O3, O9, O10, O17, O18, O23, O24, O31, O35, O37, O38 and O40": "1 V at 1.71 to 1.75 Å, 1 Cu at 1.94 to 1.99 Å and 1 Mg at 2.00 to 2.06 Å", "O5, O14, O19, O28, O33 and O42": "2 V at 1.76 to 1.78 Å (133 to 145° apart)", "O6, O20, O26 and O34": "1 V at 1.64 to 1.65 Å and 1 Mg at 1.99 to 2.00 Å", "O7, O11, O13, O22, O27, O36, O39 and O41": "1 V at 1.65 to 1.66 Å and 1 Cu at 1.92 to 1.94 Å (V–O–Cu 159 to 161°)", "O8, O12, O21 and O25": "1 V at 1.74 to 1.75 Å and 2 Cu at 1.94 to 1.99 Å"}, "shortest_distances_of_other_pairs_Å": {"Cu–Cu": 2.99, "Cu–Mg": 3.02, "Cu–V": 3.22, "V–V": 3.27, "Mg–V": 3.3}, "lowest_mixture_of_other_formulas": [{"formula": "Cu2V2O7", "space_group": "C2/c", "share_of_atoms": 0.667, "formation_energy_eV_per_atom": -1.791, "structure_is_from": "the Materials Project"}, {"formula": "Mg2V2O7", "space_group": "P2_1/c", "share_of_atoms": 0.333, "formation_energy_eV_per_atom": -2.691, "structure_is_from": "the Materials Project"}], "energy_above_that_mixture_meV_per_atom": 5}, "notes_on_the_results": {"notes": ["DFT reaches this structure both by itself and after a learned potential has taken the relaxation's first steps. No distortion of lower symmetry was looked for, except any that an order of spins or orbitals brings, so the crystal may be unstable against one.", "Through its 5 O, each Cu shares edges with 0 to 2 Cu and 0 to 2 Mg, and corners with 5 V. Through its 5 O, each Mg shares edges with 2 Cu, and corners with 5 V. Through its 4 O, each V shares corners with 2 to 4 Cu, 1 to 3 Mg and 1 V (V–O–V 133 to 145°).", "The magnetic order is undecided, since the lowest states are too close to rank with confidence.", "Occupations of the d shells' natural orbitals, out of 1 for each spin, with U = 3 eV on Cu and 1 eV on V: Cu1, majority 0.99 × 4, 0.98 and minority 0.99 × 3, 0.98, 0.30; Cu2, majority 0.99 × 4, 0.98 and minority 0.99 × 3, 0.98, 0.30; Cu3, majority 0.99 × 4, 0.98 and minority 0.99 × 3, 0.98, 0.30; Cu4, majority 0.99 × 4, 0.98 and minority 0.99 × 3, 0.98, 0.30. Other sites are left out.", "The electrons with a U may settle in several states, and this is the lowest that a search found in this cell.", "Whether the band gap is direct is left open, since the calculated cell is nearly 3 copies of a smaller one, whose bands it folds together."]}, "run_times": {"relaxation_and_ground_state": ["The learned potential PET-OMat, first guess at the structure, which DFT may not use (66 atoms): 33 s on 4 vCPUs (AMD EPYC).", "r²SCAN+U single point, 10 runs (spin-polarised): from 34 s (66 atoms, 12 k-points, light settings) to 14 min (66 atoms, 98 k-points) on 16 vCPUs, summing to 31 min.", "r²SCAN+U single point, 13 runs (spin-polarised): from 5 s (66 atoms, 12 k-points, light settings) to 14 s (66 atoms, 98 k-points) on one H100 GPU, summing to 98 s.", "r²SCAN+U single point, 2 runs (66 atoms, 16 k-points, spin-polarised, light settings): 4.4 to 6.9 min each on 4 vCPUs (Intel Xeon).", "r²SCAN+U search for the lowest filling of the orbitals, 2 runs (66 atoms, 9 k-points, spin-polarised, light settings): 1.9 to 5.2 min each on 16 vCPUs.", "r²SCAN+U search for the lowest filling of the orbitals (66 atoms, 9 k-points, spin-polarised, light settings): 12 min on 4 vCPUs (AMD EPYC 9R45).", "r²SCAN+U relaxation, 2 runs (66 atoms, spin-polarised): 9 s (12 k-points, 8 steps) and 10 s (16 k-points, 7 steps) on one H100 GPU.", "r²SCAN+U single point, 38 runs: from 29 s (66 atoms, 16 k-points, spin-polarised, light settings) to 20 min (132 atoms, 49 k-points, spin-polarised) on 16 vCPUs, summing to 89 min.", "r²SCAN+U single point with band energies, 2 runs (66 atoms, 98 k-points, spin-polarised): 8.0 min (bands at 45 k-points) and 10 min (bands at 57 k-points) on 16 vCPUs.", "Together these used 40 vCPU-hours and 1.9 min of an H100."]}}